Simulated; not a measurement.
{"formula": "TaCo2B", "space_group": "P2_1/c", "property": "altermagnetism and spin splitting", "method": {"name": "r²SCAN", "program": "dft", "known_error": "Its classing of a given order agreed with a second analysis for all 137 antiferromagnets in our tests, so it is as sure as the calculated order and structure."}, "notes": ["The values leave out spin–orbit coupling.", "The remaining notes are on the crystal's structure and ground state.", "r²SCAN puts the magnetic metals Cr, Fe and Co too low in energy beside many of their compounds, so one that has been made can seem unstable, most of all where that element is among its competing phases.", "r²SCAN can give a metal moments that are too large, or that the real one lacks, and can choose the wrong order."], "structure": {"cell": {"a": 4.576, "b": 6.387, "c": 6.232, "beta": 110.31}, "sites": [["Ta", "4e", 0.1165, 0.2328, 0.0286], ["Co", "4e", 0.2843, 0.5559, 0.8465], ["Co", "4e", 0.3039, 0.5555, 0.3009], ["B", "4e", 0.4505, 0.7247, 0.6145]], "relaxed_in": "r²SCAN", "starting_structure": "a calculated one from the Materials Cloud three-dimensional crystals database, as copied in the data set Massive Atomic Diversity"}, "values": {"is_altermagnet": false, "largest_spin_moment_within_a_sphere_μB": 1.21, "best_other_order_less_best_altermagnet_meV_per_magnetic_atom": -11}, "ground_state": {"method": "r²SCAN", "program": "dft", "energy_above_hull_meV_per_atom": 27, "magnetic_order": "antiferromagnetic"}, "notes_on_the_results": {"notes": ["In the calculated order, spins are parallel out to 2.47 Å, and opposed in half of the Co1–Co2 pairs at 2.50 Å and in all of the Co2–Co2 pairs at 2.61 Å. An element's sites are numbered as they come in the structure. The real crystal's pattern can be another.", "It isn't an altermagnet, since a translation takes one spin's atoms to the other's, which makes the two spins' bands the same at every k-point. Of the orders that were searched, the best altermagnet lies 11 meV per Co higher. That compares the best order of each sort on the structure and k-points of the search's rougher runs, and so leaves out what each gains by relaxing."]}}